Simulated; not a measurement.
{"formula": "K4SeS", "space_group": "R-3m", "property": "relaxed structure and formation energy", "method": {"name": "r²SCAN+rVV10", "program": "dft"}, "notes": ["A learned potential took the relaxation's first steps, and DFT finished it. No distortion of lower symmetry was looked for, except any that an order of spins or orbitals brings, so the crystal may be unstable against one.", "The hull is built from a list of measured and predicted phases of these elements, in the same method. Most of those were relaxed by a learned potential and then loosely by DFT, which in a few left the potential's cell as it was.", "A label such as K1 counts that element's sites, in the structure's order.", "The formation energy is relative to bcc K, trigonal Se and orthorhombic S₈.", "The gap in r²SCAN+rVV10 is typically 20 to 30% too narrow, by our tests."], "structure": {"cell": {"a": 5.299, "c": 25.955}, "sites": [["K", "6c", 0, 0, 0.1275], ["K", "6c", 0, 0, 0.3775], ["Se", "3a", 0, 0, 0], ["S", "3b", 0, 0, 0.5]], "relaxed_in": "r²SCAN+rVV10", "before_relaxation": {"source": "a calculated one from the Alexandria database", "space_group": "R-3m", "cell": {"a": 5.368, "c": 26.372}, "sites": [["K", "6c", 0, 0, 0.1279], ["K", "6c", 0, 0, 0.3781], ["Se", "3a", 0, 0, 0], ["S", "3b", 0, 0, 0.5]]}}, "values": {"formation_energy_eV_per_atom": -1.279, "energy_above_hull_meV_per_atom": 2, "cohesive_energy_eV_per_atom": 2.86, "band_gap_eV": 2.52, "gap_is_direct": false, "least_direct_gap_eV": 2.58, "density_g_per_cm3": 2.11, "volume_Å3_per_atom": 35.06, "magnetic_order": "none", "dimensions_of_bonding": 3, "is_polar": false, "nearest_neighbours_Å": {"K–S": 3.18, "K–Se": 3.27}, "neighbours": {"K1": "3 S at 3.22 Å and 1 Se at 3.31 Å [KS₃Se tetrahedron]", "K2": "1 S at 3.18 Å and 3 Se at 3.27 Å [KSSe₃ tetrahedron]", "Se": "8 K (6 at 3.27 and 2 at 3.31 Å) [SeK₈ cube]", "S": "8 K (2 at 3.18 and 6 at 3.22 Å) [SK₈ cube]"}, "shortest_distances_of_other_pairs_Å": {"K–K": 3.67}, "lowest_mixture_of_other_formulas": [{"formula": "K2S", "space_group": "Fm-3m", "share_of_atoms": 0.5, "formation_energy_eV_per_atom": -1.27, "structure_is_from": "the Materials Project"}, {"formula": "K2Se", "space_group": "Fm-3m", "share_of_atoms": 0.5, "formation_energy_eV_per_atom": -1.292, "structure_is_from": "the Materials Project"}], "energy_above_that_mixture_meV_per_atom": 2}, "notes_on_the_results": {"notes": ["Another structure of this formula, one from OQMD in space group P4/mmm, lies 1 meV per atom above the crystal, which counts as a tie, and has nearly the same volume.", "No moments survive from a start with parallel spins.", "The band gap is indirect, from the zone-boundary point k = (0, 0.5, 1) to Γ. The least direct gap lies at Γ. Here k is in the reciprocal axes of the conventional cell."], "on_the_method": {"known_error": "On compounds with a large volume per atom in our tests, it missed measured formation enthalpies by 0.06 eV per atom and volumes by 1.7% on average. Its competing phases and elements may have used any of our builds. Put on one zero, their energies agreed within 0.13 meV per atom in nine of ten, but about one magnetic run in fifty ended in another state."}}, "run_times": {"relaxation_and_ground_state": ["The learned potential PET-MAD, first guess at the structure, which DFT may not use (6 atoms): 11 s on 4 vCPUs (AMD EPYC).", "r²SCAN+rVV10 single point (6 atoms, 49 k-points, spin-polarised): 10 s on 4 vCPUs (Intel Xeon).", "r²SCAN+rVV10 relaxation (6 atoms, 49 k-points, 5 steps): 10 s on 4 vCPUs (Intel Xeon).", "r²SCAN+rVV10 relaxation (6 atoms, 196 k-points, 2 steps): 9 s on 16 vCPUs (Intel Xeon).", "r²SCAN+rVV10 single point with band energies, 2 runs (6 atoms, 49 k-points): 5 s (bands at 9 k-points) and 11 s (bands at 36 k-points) on 4 vCPUs (Intel Xeon).", "Together these used 5.5 vCPU-minutes."]}}